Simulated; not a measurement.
{"formula": "Na3GdMn3O3(AsO4)3", "space_group": "P6_3/m", "property": "Mössbauer parameters", "of": {"nucleus": "155Gd"}, "method": {"name": "r²SCAN", "program": "dft", "known_error": "In our tests its isomer shifts missed 17 measured ones by 0.02 mm/s on average, of a range of 0.7."}, "notes": ["The parameters are for atoms at rest. Velocities are for the γ ray of 86.5 keV. They are calculated without the U, on the structure and in the magnetic order that r²SCAN+U gave. The coupling is eQVzz, for the ground level's tabulated quadrupole moment Q of +1270 mb (Stone, IAEA, INDC(NDS)-0833, 2021).", "The isomer shift is against a source in SmPd₃, from the density at the nucleus by a straight line that is fitted to the measured shifts of 17 sites. Thirteen of those sites are in closely related silicides, and none is in an oxide. In our tests on three metals, Vzz was 0.4 to 1.6 times the measured one.", "Spin–orbit coupling is left out, which can move the gradients at and beside Gd. In our tests it moved some heavy elements' by next to nothing, and Bi's in Bi₂Se₃ by over half.", "The gradients are those of the magnetic state, whose order, uneven filling of the orbitals or slight distortion can give a site a gradient or an asymmetry that the structure's symmetry forbids.", "The remaining notes are on the crystal's structure and ground state.", "In our tests on oxides, the gap in r²SCAN with a U missed measured ones by 0.5 eV on average, and was about as often too wide as too narrow.", "r²SCAN+U can choose the wrong magnetic order, or give one to a crystal that really has none."], "caution": "The crystal's structure or ground state is in some doubt; see the notes after the results.", "structure": {"cell": {"a": 11.101, "c": 5.994}, "sites": [["Na", "6h", 0.1031, 0.2635, 0.25], ["Gd", "2c", "1/3", "2/3", 0.25], ["Mn", "6g", 0.5, 0, 0], ["As", "6h", 0.3999, 0.2134, 0.25], ["O", "6h", 0.0876, 0.614, 0.25], ["O", "6h", 0.23, 0.1536, 0.25], ["O", "6h", 0.416, 0.0698, 0.25], ["O", "12i", 0.1764, 0.4847, 0.5196]], "relaxed_in": "r²SCAN+U (U = 1.7 eV on Mn)", "starting_structure": "a measured one from the Crystallography Open Database"}, "values": {"sites": {"Gd": {"isomer_shift_mm_per_s": 0.64, "quadrupole_coupling_mm_per_s": 4.12, "Vzz_1e21_V_per_m2": 9.36, "asymmetry": 0, "Vzz_axis": "along c"}}}, "ground_state": {"method": "r²SCAN+U", "program": "dft", "energy_above_hull_meV_per_atom": 0, "magnetic_order": "ferromagnetic"}, "notes_on_the_results": {"notes": ["No hyperfine field is given, since in our tests at Eu and Gd its contact part was 3 to 8 times the whole measured field.", "The remaining notes are on the crystal's structure and ground state.", "The electrons with a U may settle in several states, and this is the lowest that a search found in this cell."]}, "run_times": {"this_property": ["r²SCAN single point, 3 runs (50 atoms, spin-polarised): from 1.7 min (16 k-points) to 8.1 min (112 k-points) on 16 vCPUs (AMD EPYC), summing to 16 min.", "r²SCAN single point with electric field gradients, 2 runs (50 atoms, 112 k-points, spin-polarised): 6.1 to 11 min each on 16 vCPUs (AMD EPYC).", "Together these used 8.7 vCPU-hours."]}}